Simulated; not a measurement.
{"formula": "AlAs", "crystal": "AlAs", "space_group": "F-43m", "property": "how much a point defect lowers the lattice thermal conductivity", "of": {"defect": "B on As's site", "site": "4c (0.25, 0.25, 0.25)", "charge": -2, "unpaired_electrons": 0, "guest's_distance_from_that_site_in_r²SCAN_Å": 0.0, "masses_amu": {"B": 10.8, "As": 74.9}, "1e20_per_cm3_as_percent_of_the_atoms": 0.23}, "series": ["Defects on As's site in AlAs, at a charge of −2, as scatterers of heat", "B on As's site in AlAs, at each charge, as a scatterer of heat", "B on As's site in different crystals, at a charge of −2, as a scatterer of heat"], "method": {"programs": "VASP 6.6.1 for the forces, phono3py 4.13 for three-phonon scattering and the Boltzmann equation, FourPhonon 1.3 for four-phonon scattering, and our own scripts for the sum over the three lowest branches, isotope scattering (by Tamura's formula), relaxations, force constants and T-matrix", "steps": ["The defect's spin and starting structure were taken from a separate search of ours in VASP, among several structures. By that search's energies in r²SCAN, set against HSE06's band edges, this is its stable charge for Fermi levels from 0.98 to 2.09 eV above the valence-band top, in a gap of 2.09 eV.", "It was relaxed in r²SCAN in supercells of 64 and 216 sites, and from r²SCAN's structure in HSE06 and in PBEsol in 64, each at that method's own lattice constants, in a uniform background charge. Since one k-point can distort a defect in the small supercell, r²SCAN relaxed it there with 4 symmetric ones, and the force that one alone then leaves was taken out of the other two methods' relaxations. Its distances and stretching constants are given for the large supercell in r²SCAN, and for the small one in the other two.", "In each of those, force constants were calculated for the guest and its first neighbours, and for any far-moved or spin-bearing atoms and their neighbours, by moves of ±0.02 Å, with symmetry used for equivalent atoms. HSE06 and PBEsol take the change from the small supercell to the large one from r²SCAN. Further out, to about 11 Å, the change in the force constants comes from the defect's strain and the pure crystal's third-order constants.", "Each phonon's rate of scattering is the T-matrix's, which holds to all orders for one defect in an endless crystal (after Mingo and others, 2010). It's averaged over the defect's orientations, multiplied by the concentration, and added to the phonon's other rates. A rate that is given for a frequency is a weighted mean over the phonons within about 12% of it, each scaled to it as the fourth power (or within about 20% and as the square, for the pure crystal's). So near a sharp resonance it can be far from the rate at that very frequency. Mass and bonds interfere, so their separate parts don't add up to the whole. A resonance here is a frequency at which one scattering channel's phase shift rises through an odd multiple of π/2, where that channel scatters as strongly as it can. It may be sharp or very broad, and is counted only if the shift goes on by at least 0.1π before it falls back. The shifts are found with the crystal's spectrum smoothed over about 0.2% of its highest frequency, so a resonance that needs a sharper feature of that spectrum, such as a flat band's edge, isn't counted. In 200 tests on coarser grids of frequencies and wavevectors, 96% gave the same result within 3%. In the others the lowest resonance moved by up to 60%, or was found on only one grid.", "The pure crystal was relaxed in each method, at 0 K and with no thermal expansion. HSE06's was relaxed in r²SCAN with the hybrid's change in the forces and stress added, as found in a supercell of 64 atoms.", "Its harmonic force constants come from moving each atom by ±0.02 Å, in r²SCAN in a supercell of 216 atoms. HSE06's and PBEsol's are those, plus the method's own difference from r²SCAN in 64 atoms. Each supercell has one k-point, away from Γ, and a cutoff of 420 eV. The dipoles' long-range part has VASP's Born charges in PBEsol, and the electronic permittivity in r²SCAN from our DFT code. It's multiplied by 0.99 in HSE06 and 0.89 in PBEsol, as fitted to their distant force constants.", "Its third- and fourth-order constants were fitted to the forces in small, randomly shaken supercells, in r²SCAN and in PBEsol. HSE06 has no fit of its own. It takes r²SCAN's, with the third order multiplied by 1.01, the ratio of the two methods' cubic forces in one shaken supercell.", "The conductivity is the lattice's alone, with three-phonon, four-phonon and natural isotope scattering, and is a mean over directions unless one is named. Relaxation times were summed over a mesh of 29,791 wavevectors, except in the three lowest branches, which our own script summed over 6,000 distinct ones that crowd towards Γ. There the three- and four-phonon rates are interpolated, with the three-phonon ones near Γ calculated on meshes two and four times as fine. For longer waves than were calculated, both are taken to fall as the square of the frequency. What the full solution of the Boltzmann equation adds to the relaxation times' result was taken from a mesh of 9,261 wavevectors, and the tunnelling between branches was added."], "known_error": "This method missed our pass mark against measurements at 300 K. For 11 impurities that give few free carriers, r²SCAN's added thermal resistivity is typically off by a factor of 1.6, either way, where the mark was 1.5. The worst three are off by 2.5 to 3, and the conductivity itself typically by 22%. Of 21 pairs of their samples that differ clearly, 15 are in the right order. A twelfth impurity gave no result. It's much worse for dopants that give free carriers. For five in Si, 3C-SiC and GaN, the measured added resistivity is typically four times r²SCAN's, and can be far more, probably because the carriers' own scattering is left out. So these values aren't those of a crystal with that many free carriers. The change in the force constants is cut off beyond the nearest atoms, in every method alike. Against r²SCAN's own forces for a frozen sound wave, on ten dopants, that put the bonds' part of the scattering off by about 10% in the middle of the acoustic band, and by a typical factor of 1.5 (2.7 at worst) at the lowest frequencies tested, either way. Against published calculations of 12 defects, r²SCAN's added resistivity is within 40% for nine. For three shallow dopants it's about two to four times smaller than theirs, which we haven't explained."}, "results": {"r²SCAN": {"mean_conductivity_at_300_K_without_free_carriers_W_per_m_K": {"pure": 99.9, "1e17 per cm³": 99.8, "1e18 per cm³": 98.2, "1e19 per cm³": 86.6, "1e20 per cm³": 50.9, "1e21 per cm³": 19.1}, "defects_per_cm3_that_lower_it_by": {"a tenth": 6.9e+18, "half": 1.1e+20}, "with_1e20_defects_per_cm3": {"fall_at_300_K_percent": 49, "added_thermal_resistivity_at_300_K_m_K_per_kW": 9.6, "conductivity_at_300_K_with_part_of_the_scattering_W_per_m_K": {"the change of mass alone": 58.2, "the change of the bonds alone": 68.2}, "other_conductivities_W_per_m_K": {"at 200 K": {"pure": 173, "with_defects": 71.9}, "at 400 K": {"pure": 68.4, "with_defects": 39.9}, "at 600 K": {"pure": 39.9, "with_defects": 27.6}, "with boundaries that limit free paths to 20 nm, at 300 K": {"pure": 9.52, "with_defects": 7.31}, "with boundaries that limit free paths to 100 nm, at 300 K": {"pure": 27.6, "with_defects": 16.6}, "with boundaries that limit free paths to 1000 nm, at 300 K": {"pure": 68.7, "with_defects": 34.1}}, "below_which_half_of_the_heat_is_carried_by_relaxation_times_at_300_K": {"frequency_THz": {"pure": 2.5}, "free_path_nm": {"pure": 350}}, "mean_scattering_rates_of_phonons_at_300_K_per_ns": {"0.5 THz": {"by_the_defects": 0.014, "by_their_mass_alone": 0.011, "by_their_bonds_alone": 0.0035, "in_the_pure_crystal": 1.0}, "1 THz": {"by_the_defects": 0.25, "by_their_mass_alone": 0.18, "by_their_bonds_alone": 0.072, "in_the_pure_crystal": 3.3}, "1.5 THz": {"by_the_defects": 1.3, "by_their_mass_alone": 0.92, "by_their_bonds_alone": 0.38, "in_the_pure_crystal": 4.8}, "2 THz": {"by_the_defects": 4.4, "by_their_mass_alone": 3.1, "by_their_bonds_alone": 1.3, "in_the_pure_crystal": 7.1}, "3 THz": {"by_the_defects": 38, "by_their_mass_alone": 20, "by_their_bonds_alone": 21, "in_the_pure_crystal": 18}, "4 THz": {"by_the_defects": 75, "by_their_mass_alone": 63, "by_their_bonds_alone": 21, "in_the_pure_crystal": 54}}}, "lowest_resonance": {"frequency_THz": 4.5}, "the_guest's_neighbours": [{"to": "4 Al", "distance_Å": 2.07, "stretching_constant_eV_per_Å2": 8.3}], "As's_neighbours_in_the_pure_crystal": [{"to": "4 Al", "distance_Å": 2.46, "stretching_constant_eV_per_Å2": 5.8}], "principal_stiffnesses_against_moving_that_atom_alone_eV_per_Å2": {"B": [14.6, 14.6, 14.6], "As in the pure crystal": [11.1, 11.1, 11.1]}}, "HSE06": {"mean_conductivity_at_300_K_without_free_carriers_W_per_m_K": {"pure": 99.6, "1e17 per cm³": 99.4, "1e18 per cm³": 97.9, "1e19 per cm³": 86.6, "1e20 per cm³": 51.3, "1e21 per cm³": 19.0}, "defects_per_cm3_that_lower_it_by": {"a tenth": 7.1e+18, "half": 1.1e+20}, "with_1e20_defects_per_cm3": {"fall_at_300_K_percent": 49, "added_thermal_resistivity_at_300_K_m_K_per_kW": 9.5, "conductivity_at_300_K_with_part_of_the_scattering_W_per_m_K": {"the change of mass alone": 58.3, "the change of the bonds alone": 68.1}, "other_conductivities_W_per_m_K": {"at 200 K": {"pure": 173, "with_defects": 72.4}, "at 400 K": {"pure": 68.3, "with_defects": 40.2}, "at 600 K": {"pure": 40.2, "with_defects": 27.9}, "with boundaries that limit free paths to 20 nm, at 300 K": {"pure": 9.58, "with_defects": 7.31}, "with boundaries that limit free paths to 100 nm, at 300 K": {"pure": 27.6, "with_defects": 16.6}, "with boundaries that limit free paths to 1000 nm, at 300 K": {"pure": 68.2, "with_defects": 34.1}}, "below_which_half_of_the_heat_is_carried_by_relaxation_times_at_300_K": {"frequency_THz": {"pure": 2.5}, "free_path_nm": {"pure": 360}}, "mean_scattering_rates_of_phonons_at_300_K_per_ns": {"0.5 THz": {"by_the_defects": 0.014, "by_their_mass_alone": 0.011, "by_their_bonds_alone": 0.0033, "in_the_pure_crystal": 1.1}, "1 THz": {"by_the_defects": 0.25, "by_their_mass_alone": 0.18, "by_their_bonds_alone": 0.071, "in_the_pure_crystal": 3.3}, "1.5 THz": {"by_the_defects": 1.3, "by_their_mass_alone": 0.93, "by_their_bonds_alone": 0.37, "in_the_pure_crystal": 4.5}, "2 THz": {"by_the_defects": 4.3, "by_their_mass_alone": 3.1, "by_their_bonds_alone": 1.4, "in_the_pure_crystal": 7.2}, "3 THz": {"by_the_defects": 40, "by_their_mass_alone": 21, "by_their_bonds_alone": 23, "in_the_pure_crystal": 19}, "4 THz": {"by_the_defects": 78, "by_their_mass_alone": 64, "by_their_bonds_alone": 23, "in_the_pure_crystal": 46}}}, "lowest_resonance": {"frequency_THz": 4.5}, "the_guest's_neighbours": [{"to": "4 Al", "distance_Å": 2.08, "stretching_constant_eV_per_Å2": 8.0}], "As's_neighbours_in_the_pure_crystal": [{"to": "4 Al", "distance_Å": 2.46, "stretching_constant_eV_per_Å2": 5.9}], "principal_stiffnesses_against_moving_that_atom_alone_eV_per_Å2": {"B": [14.7, 14.7, 14.7], "As in the pure crystal": [11.3, 11.3, 11.3]}}, "PBEsol": {"mean_conductivity_at_300_K_without_free_carriers_W_per_m_K": {"pure": 70.6, "1e17 per cm³": 70.6, "1e18 per cm³": 69.8, "1e19 per cm³": 63.8, "1e20 per cm³": 41.3, "1e21 per cm³": 16.2}, "defects_per_cm3_that_lower_it_by": {"a tenth": 1e+19, "half": 1.6e+20}, "with_1e20_defects_per_cm3": {"fall_at_300_K_percent": 42, "added_thermal_resistivity_at_300_K_m_K_per_kW": 10, "conductivity_at_300_K_with_part_of_the_scattering_W_per_m_K": {"the change of mass alone": 47.0, "the change of the bonds alone": 52.6}, "other_conductivities_W_per_m_K": {"at 200 K": {"pure": 122, "with_defects": 59.5}, "at 400 K": {"pure": 48.3, "with_defects": 31.7}, "at 600 K": {"pure": 28.2, "with_defects": 21.2}, "with boundaries that limit free paths to 20 nm, at 300 K": {"pure": 8.2, "with_defects": 6.29}, "with boundaries that limit free paths to 100 nm, at 300 K": {"pure": 21.5, "with_defects": 13.4}, "with boundaries that limit free paths to 1000 nm, at 300 K": {"pure": 47.8, "with_defects": 26.9}}, "below_which_half_of_the_heat_is_carried_by_relaxation_times_at_300_K": {"frequency_THz": {"pure": 2.1}, "free_path_nm": {"pure": 310}}, "mean_scattering_rates_of_phonons_at_300_K_per_ns": {"0.5 THz": {"by_the_defects": 0.02, "by_their_mass_alone": 0.014, "by_their_bonds_alone": 0.0062, "in_the_pure_crystal": 1.4}, "1 THz": {"by_the_defects": 0.35, "by_their_mass_alone": 0.23, "by_their_bonds_alone": 0.13, "in_the_pure_crystal": 3.4}, "1.5 THz": {"by_the_defects": 1.8, "by_their_mass_alone": 1.2, "by_their_bonds_alone": 0.62, "in_the_pure_crystal": 5.1}, "2 THz": {"by_the_defects": 7.9, "by_their_mass_alone": 4.7, "by_their_bonds_alone": 3.1, "in_the_pure_crystal": 14}, "3 THz": {"by_the_defects": 69, "by_their_mass_alone": 38, "by_their_bonds_alone": 39, "in_the_pure_crystal": 35}, "4 THz": {"by_the_defects": 110, "by_their_mass_alone": 86, "by_their_bonds_alone": 33, "in_the_pure_crystal": 43}}}, "lowest_resonance": {"frequency_THz": 4.0}, "the_guest's_neighbours": [{"to": "4 Al", "distance_Å": 2.08, "stretching_constant_eV_per_Å2": 8.0}], "As's_neighbours_in_the_pure_crystal": [{"to": "4 Al", "distance_Å": 2.46, "stretching_constant_eV_per_Å2": 5.8}], "principal_stiffnesses_against_moving_that_atom_alone_eV_per_Å2": {"B": [14.2, 14.2, 14.2], "As in the pure crystal": [10.4, 10.4, 10.4]}}}, "agreement": "At 300 K, 1e20 of these defects per cm³ lower the mean conductivity by 49% in r²SCAN, 49% in HSE06 and 42% in PBEsol. So the methods agree closely on the added resistivity, whose largest value is 1.06 times the smallest. Beside that of the As that it replaces, the guest's mean stiffness is 32% higher in r²SCAN, 31% higher in HSE06 and 36% higher in PBEsol. In r²SCAN and HSE06 the change of mass alone scatters more than that of the bonds; in PBEsol the changes of mass and of the bonds scatter about equally. The lowest resonance is at 4.5 THz in r²SCAN, 4.5 THz in HSE06 and 4.0 THz in PBEsol.", "structure": {"host": {"cell_in_Å": {"r²SCAN": {"a": 5.677}, "HSE06": {"a": 5.676}, "PBEsol": {"a": 5.682}}, "sites_in_r²SCAN": [["Al", "4a", 0.0, 0.0, 0.0], ["As", "4c", 0.25, 0.25, 0.25]], "starting_structure": "a measured one from the Crystallography Open Database"}, "the_guest's_place_in_r²SCAN_as_fractions_of_the_cell": [0.25, 0.25, 0.25], "nearby_atoms_in_r²SCAN_in_Å_from_the_guest_with_x_along_a_and_y_in_the_plane_of_a_and_b": [["B", 0.0, 0.0, 0.0], ["Al", -1.19, -1.19, -1.2], ["Al", 1.2, 1.2, -1.2], ["Al", 1.2, -1.19, 1.19], ["Al", -1.19, 1.2, 1.19], ["As", -2.79, -2.79, -0.03], ["As", 0.03, -2.79, 2.79], ["As", -2.79, 0.03, 2.79], ["As", 2.79, 2.79, -0.03], ["As", -2.79, -0.03, -2.79], ["As", 0.03, 2.79, -2.79], ["As", 2.79, -0.03, 2.79], ["As", 2.79, -2.79, 0.03], ["As", -0.03, -2.79, -2.79], ["As", 2.79, 0.03, -2.79], ["As", -2.79, 2.79, 0.03], ["As", -0.03, 2.79, 2.79]]}, "notes": {"on all the methods": ["These values are for this defect alone, spread at random, with no clusters or precipitates. The higher concentrations may be far more than the crystal can dissolve.", "A charged defect comes with free carriers or with other defects that balance its charge, and their own scattering is left out, as is any heat that carriers conduct. For a shallow dopant, the free carriers can scatter more than the dopant does.", "The charge's pull on the ions is included only within the supercell. In 16 tests in r²SCAN, carrying it on to 11 Å by Coulomb's law typically raised the added resistivity by about 10% (from −4 to +21%), so it's probably a little low here, unless other charges screen that pull. The rates at the lowest frequencies typically rose by half, and at most nearly threefold, while some others fell. In 56 more tests it moved the lowest resonance by over 10% in about a tenth, and at most by a factor of two.", "Spin–orbit coupling is left out.", "In r²SCAN, the added resistivity at 1e20 per cm³ changes by 0.78% without the finest mesh of wavevectors, by relaxation times.", "The pure crystal's own force constants and scattering rates were calculated once beforehand, in 100 core-hours, which the runs below leave out.", "VASP prints its BRMIX warning once in a charged cell's first, rough run, since that starts from neutral atoms' density. That one is harmless."]}, "run_times": ["r²SCAN relaxation in VASP, 2 runs (64 to 216 atoms): 350 to 747 s each on 32 vCPUs (AMD EPYC, Intel Xeon).", "r²SCAN relaxation in VASP (64 atoms): 74 s on 16 vCPUs (AMD EPYC).", "r²SCAN force constants in VASP (64 atoms): 696 s on 16 vCPUs (AMD EPYC).", "the change in the force constants, and the supercell's stability, 4 runs: 1 to 2 s each on 4 vCPUs (AMD EPYC).", "r²SCAN force constants in VASP, 3 runs (216 atoms): 753 to 1,175 s each on 32 vCPUs (AMD EPYC, Intel Xeon).", "the T-matrix, and the Boltzmann equation in phono3py, 3 runs: 283 to 560 s each on 16 vCPUs (AMD EPYC, Intel Xeon).", "the scattering's phase shifts, for any resonances, 3 runs: 75 to 97 s each on 16 vCPUs (AMD EPYC).", "HSE06 relaxation in VASP (64 atoms): 321 s on 16 vCPUs (AMD EPYC).", "HSE06 force constants in VASP (64 atoms): 1,630 s on 16 vCPUs (AMD EPYC).", "PBEsol relaxation in VASP (64 atoms): 68 s on 16 vCPUs (AMD EPYC).", "PBEsol force constants in VASP (64 atoms): 203 s on 16 vCPUs (AMD EPYC)."]}